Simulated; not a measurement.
{"formula": "Pd4Pt4Al", "space_group": "I4/mmm", "property": "electric field gradients and quadrupole couplings", "method": {"name": "r²SCAN", "program": "our DFT code", "known_error": "These runs use's own PAW data, which differ from the ground state's."}, "notes": ["The gradients are for atoms at rest. Vzz is the tensor's principal value of largest size. A coupling is the size of eQVzz/h, for the isotope's tabulated quadrupole moment Q (Stone, IAEA, INDC(NDS)-0833, 2021).", "Spin–orbit coupling is left out, which can move the gradients at and beside Pt. In our tests it moved some heavy elements' by next to nothing, and Bi's in Bi₂Se₃ by over half.", "We haven't compared a gradient at Pt with measurement, so the known error doesn't cover it."], "caution": "Some of these results are doubtful; see the notes after them.", "structure": {"cell": {"a": 8.27, "c": 3.917}, "sites": [["Pd", "8i", 0.3293, 0, 0], ["Pt", "8h", 0.3369, 0.3369, 0], ["Al", "2a", 0, 0, 0]], "relaxed_in": "r²SCAN", "starting_structure": "a calculated one from the Alexandria database"}, "values": {"sites": {"Pd": {"Vzz_1e21_V_per_m2": 1.89, "asymmetry": 0.11, "isotope": "105Pd", "quadrupole_coupling_size_MHz": 30.2, "highest_NQR_line_MHz": 9.03}, "Pt": {"Vzz_1e21_V_per_m2": 1.43, "asymmetry": 0.64, "Vzz_axis": "at right angles to c"}, "Al": {"Vzz_1e21_V_per_m2": -0.26, "asymmetry": 0.0, "isotope": "27Al", "quadrupole_coupling_size_MHz": 0.922, "highest_NQR_line_MHz": 0.277}}}, "ground_state": {"method": "r²SCAN", "program": "our DFT code", "energy_above_hull_meV_per_atom": 23, "magnetic_order": "none"}, "notes_on_the_results": {"notes": ["By Löwdin's projections in our DFT code, Pt's d orbitals hold 9.00 electrons, and dxy + dx²−y² − (dxz + dyz)/2 − dz² is +0.01, with z along the axis of Vzz. These counts move charge from anions to cations, so they compare only between sites with like neighbours, and to about 0.03 electron. A positive imbalance makes Vzz more positive, but uneven p orbitals, which aren't counted, often outweigh it.", "The gradient at Pd and Pt is what is left of large parts that cancel. In our repeats of gradients over 0.3 × 10²¹ V/m² that passed our other checks, our DFT code's and VASP's sizes differed by over a quarter at 3 of 36 sites of Pd.", "At Pd and Al, a coarser mesh of k-points may change the gradient by up to a quarter, or by 0.04 × 10²¹ V/m² where it is small.", "The remaining notes are on the crystal's structure and ground state.", "Another structure of this formula, one built by analogy with a form of Pd₄Pt₄Ga, in space group I4/mmm too but with its atoms arranged differently, lies 18 meV per atom below the crystal."]}, "run_times": {"this_property": ["Our DFT code, r²SCAN single point with electric field gradients (9 atoms, 3,000 k-points): 94 s on 4 vCPUs (Intel Xeon).", "Our DFT code, r²SCAN single point with electric field gradients on a coarser k-mesh as a check (9 atoms, 1,440 k-points): 56 s on 4 vCPUs (Intel Xeon).", "Our DFT code, r²SCAN single point (9 atoms, 648 k-points): 24 s on 4 vCPUs (AMD EPYC).", "Together these used 12 vCPU-minutes."]}}